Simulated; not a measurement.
{"formula": "Pt2TiSi", "space_group": "Cmcm", "property": "plasma frequency and Fermi velocity", "method": {"name": "r²SCAN", "program": "The DFT code and BoltzTraP2 26.3.1", "known_error": "In our tests on 28 metals, its plasma frequencies missed the measured ones by 13% in the median and were mostly too high, most of all in the magnets Fe and FeSn, at 1.7 and 2.6 times the measured."}, "notes": ["BoltzTraP2 interpolated the bands from 283 irreducible k-points. The sums over the Fermi surface are at 300 K, without spin–orbit coupling. The plasma frequency is Drude's, unscreened. All electrons are taken to have one mean free path λ, which isn't calculated. Correlations that make electrons heavier are left out."], "values": {"plasma_frequency_eV": 3.3, "rms_fermi_velocity_1e5_m_per_s": 3.55, "resistivity_times_mean_free_path_1e-16_ohm_m2": 17.4, "lowest_plasma_frequency_eV": 2.49, "highest_plasma_frequency_eV": 3.98, "resistivity_times_mean_free_path_along_best_axis_1e-16_ohm_m2": 11.8, "resistivity_times_mean_free_path_along_worst_axis_1e-16_ohm_m2": 27.7}, "structure": {"cell": {"a": 3.732, "b": 9.418, "c": 6.834}, "sites": [["Pt", "8f", 0, 0.1373, 0.0473], ["Ti", "4c", 0, 0.4455, 0.25], ["Si", "4c", 0, 0.7273, 0.25]], "relaxed_in": "r²SCAN", "starting_structure": "a calculated one from the Alexandria database"}, "ground_state": {"method": "r²SCAN", "program": "dft", "energy_above_hull_meV_per_atom": 52, "magnetic_order": "none"}, "notes_on_the_results": {"notes": ["The plasma frequency is 3.98 eV along c, 3.25 along a and 2.49 along b, with a root mean square of 3.30. On their own k-mesh, these sums have 0.50 states per eV and atom at the Fermi level.", "The resistivity times λ is 11.8 × 10⁻¹⁶ Ω m² along c, 19.2 along a and 27.7 along b, with a harmonic mean of 17.4."]}, "run_times": {"this_property": ["r²SCAN single point with band energies (8 atoms, 432 k-points, bands at 120 k-points): 19 s on 4 vCPUs (AMD EPYC).", "r²SCAN single point with band energies, 2 runs (8 atoms, 432 k-points): 10 s (bands at 283 k-points) and 11 s (bands at 320 k-points) on 16 vCPUs (AMD EPYC).", "BoltzTraP2, band interpolation and Boltzmann transport, 2 runs (8 atoms, 5 bands): 5 s (120 irreducible k-points) and 5 s (283 irreducible k-points) on 4 vCPUs (AMD EPYC).", "Together these used 7.5 vCPU-minutes."]}}